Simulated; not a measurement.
{"material": "amorphous SiO₂/largely crystalline HfO₂ with an oxide layer of 50% Nb and 50% P", "family": "dipole layers between amorphous silica and largely crystalline hafnia", "design": {"dopant": "P", "codopant": "Nb", "share": 50}, "added_cations_1e14_per_cm2": {"Nb": 3.63, "P": 3.63}, "method": "Learned potentials made this structure. NEP89 quenched the two films, and PET-MAD relaxed them, and then, with every mass set to 25 u, melted the middle of the stack at 5000 K, held it at 3200 K for 4.5 ps, cooled it to 1400 K in 9 ps and then to 100 K, and relaxed it. r²SCAN at 500 eV (PAW, Γ point, dipole correction) then relaxed it for up to 12 steps, towards 0.12 eV/Å. Atoms tagged 0 stayed where the potentials put them, and those tagged 2 moved as one body. The undoped stacks' and crystalline oxides' values were calculated beforehand in the DFT code, with the same PAW files. A threshold shift is the vacuum step of a blank, which is the same stack with a layer of HfO₂, less this stack's. In trials with P alone, no chain of bonds joined the silica to the hafnia in 3 of 16 cells. The shift of such a cell is that of two separate faces with the oxide between them, and not of a bonded gate stack.", "check_against_measurements": "This method missed its check: for six elements, differences between mean shifts were 0.32 V off, where 0.25 was allowed and predicting no change gives 0.44. That supports a large change's direction, and not its size. The other quantities are unchecked. No measured shift was compared for Nb. No measured shift was compared for P.", "limits": "There is no silicon channel, gate metal or fixed charge, and the layer was put at the interface by hand. The potentials have no explicit long-range electrostatics. PET-MAD's energies favour large dipoles more than r²SCAN's do, so it probably exaggerates differences between layers. The slab's free faces can set its gap. The melt's height is fixed by an assumed volume for each oxide, which the added thickness mostly repeats.", "note": "This is one small glass. Its step scatters from glass to glass by 0.6 to 1.2 V, depending on the layer, so only the mean of many is a prediction. A state's shares are as the DFT code divides it among the atoms, and another division would give other shares.", "zero_of_the_shifts": "The blank only adds HfO₂ to HfO₂, which should shift nothing, yet its vacuum step lies 0.26 ± 0.05 V from that of the stack with no layer, for an unknown cause. So the zero of these shifts is unsure by about that much, and those from the blank were mostly more negative than the measured ones.", "threshold_shift_of_all_cells_V": {"mean": -0.368, "standard_error": 0.099, "cells": 125, "mean_from_the_stack_with_no_layer": -0.098}, "r2SCAN": {"vacuum_step_hafnia_less_silica_eV": 1.953, "slab_gap_eV": 1.359, "highest_filled_state_shares": {"O": 0.95, "Si": 0.0, "Hf": 0.04, "Nb": 0.0, "P": 0.0}, "lowest_empty_state_shares": {"O": 0.52, "Si": 0.48, "Hf": 0.0, "Nb": 0.0, "P": 0.0}, "threshold_shift_V": -2.726, "largest_force_left_eV_per_angstrom": 0.088, "dopants": {"Nb": {"effective_coordination_number": 4.25, "oxygen_bond_angstrom": 1.892, "share_of_its_oxygens_on_Si": 0.05, "share_of_its_oxygens_on_Hf": 0.63}, "P": {"effective_coordination_number": 3.91, "oxygen_bond_angstrom": 1.533, "share_of_its_oxygens_on_Si": 0.0, "share_of_its_oxygens_on_Hf": 0.57}}, "Si_O_Si_bridges": 46, "oxygens_on_one_Si": 3, "O_O_bonds": 0}, "structure_from_the_learned_potentials": {"cell_angstrom": [10.5, 10.5, 30.0], "elements": "O O O O O O Si O O O O Si O Si O O O O O O Si Si O O O Si O O Si Si O O Si O O O Si Si O O O Si O Si O Si O O O O O Si Si Si O O Si Si O Si O Si O Si O O O Si O O O Si O O O Hf O O O Hf Hf Hf O O O Hf Hf O O O O O O O O O O O Hf O O Hf O Hf O Hf O O Hf Hf O O Hf O O Hf Hf Hf O O O O O Hf Hf Hf O O O O O O Hf O O O Hf Hf O O Hf Hf O O Nb O O O O O O O P O Nb Nb P O O O O O O P P O O O O O O Nb", "tags": "1000110101101101010001000110101111010011010010111001100011011011001000101211222212112122121222211111122121122121211221122221211112122112111222121111111111111111111111111111", "positions_angstrom": [[0.223, 5.64, 12.418], [0.661, 9.747, 8.098], [6.392, 0.08, 5.833], [7.056, 6.276, 7.722], [9.095, 1.078, 11.613], [6.63, 4.502, 9.688], [3.548, 4.322, 8.344], [9.47, 10.1, 18.465], [1.014, 5.761, 5.475], [2.22, 8.738, 10.029], [3.19, 9.513, 12.26], [2.032, 4.522, 5.774], [3.683, 6.997, 11.485], [6.07, 9.785, 9.66], [0.21, 8.219, 5.98], [8.521, 2.065, 9.354], [8.786, 9.761, 6.822], [3.658, 5.389, 9.526], [6.623, 9.384, 8.247], [3.448, 2.837, 8.992], [7.683, 5.137, 8.653], [3.467, 8.516, 11.042], [4.848, 4.446, 7.375], [6.923, 8.059, 5.897], [3.56, 4.6, 5.122], [10.299, 6.153, 9.443], [5.052, 4.673, 11.711], [0.083, 6.417, 7.886], [1.618, 10.081, 9.334], [8.781, 2.547, 7.847], [6.379, 7.468, 13.393], [2.509, 4.592, 11.786], [1.759, 9.673, 13.079], [0.879, 0.436, 12.61], [0.452, 0.403, 5.719], [0.458, 2.936, 11.724], [10.4, 6.648, 6.276], [6.131, 1.59, 6.4], [0.627, 4.842, 9.941], [8.269, 6.23, 14.665], [1.228, 3.154, 5.325], [0.925, 4.476, 11.508], [7.602, 1.926, 6.959], [0.953, 1.858, 6.286], [0.107, 7.368, 10.469], [5.069, 4.354, 5.768], [8.726, 5.888, 9.623], [4.91, 8.966, 10.285], [7.031, 2.792, 11.502], [2.431, 1.623, 6.895], [10.278, 2.245, 7.34], [0.203, 1.347, 11.515], [7.87, 1.654, 10.769], [3.51, 1.493, 8.087], [5.62, 2.829, 5.448], [5.017, 1.381, 7.554], [10.428, 7.234, 12.096], [6.589, 4.36, 11.338], [8.871, 6.285, 5.79], [3.74, 5.404, 11.15], [0.828, 0.745, 10.128], [7.275, 6.494, 6.131], [7.524, 5.382, 12.139], [7.788, 6.605, 13.202], [2.263, 4.556, 7.386], [8.531, 4.134, 7.715], [6.786, 0.4, 10.476], [10.399, 9.663, 6.652], [6.222, 5.468, 5.376], [3.064, 0.186, 8.897], [2.138, 10.132, 14.527], [7.186, 9.444, 6.712], [5.847, 9.396, 19.39], [4.045, 10.095, 24.866], [0.241, 7.172, 19.006], [5.755, 7.813, 20.669], [9.282, 2.448, 22.864], [7.542, 7.655, 24.82], [7.547, 10.097, 24.869], [5.793, 3.696, 24.448], [5.326, 4.312, 20.915], [7.544, 1.037, 23.343], [0.182, 8.913, 20.907], [8.922, 1.114, 16.159], [4.043, 2.402, 24.816], [9.486, 0.023, 20.482], [4.048, 6.282, 23.342], [9.294, 10.418, 23.055], [8.045, 1.206, 21.18], [4.042, 4.845, 24.874], [0.667, 6.421, 21.29], [2.288, 2.442, 22.863], [0.548, 4.842, 24.878], [9.29, 7.696, 22.863], [5.796, 10.419, 23.051], [7.363, 6.531, 21.276], [7.152, 3.736, 20.647], [3.422, 6.025, 17.162], [0.801, 5.173, 19.655], [3.902, 8.769, 20.958], [0.584, 1.06, 21.259], [5.797, 8.947, 24.441], [5.79, 2.445, 22.86], [7.621, 9.026, 18.163], [7.543, 4.847, 24.878], [9.148, 7.173, 20.521], [7.748, 4.236, 16.878], [0.538, 2.4, 24.819], [9.292, 3.697, 24.453], [3.987, 10.359, 19.588], [5.796, 5.166, 23.058], [4.572, 6.171, 21.226], [7.544, 6.285, 23.348], [3.744, 0.974, 21.253], [0.718, 3.534, 20.744], [2.298, 8.944, 24.441], [0.548, 6.279, 23.346], [8.975, 3.102, 20.745], [6.768, 8.143, 16.389], [2.304, 7.691, 22.856], [7.537, 2.404, 24.821], [4.052, 7.653, 24.814], [9.296, 5.17, 23.066], [1.972, 8.042, 20.646], [4.044, 1.033, 23.341], [0.381, 8.633, 17.652], [7.807, 7.031, 18.668], [2.451, 1.437, 19.114], [9.197, 8.131, 16.818], [0.553, 7.65, 24.813], [1.454, 4.346, 17.922], [2.296, 5.164, 23.056], [9.295, 8.948, 24.446], [3.502, 3.589, 20.84], [1.029, 0.115, 16.97], [0.546, 10.091, 24.872], [2.824, 9.688, 16.253], [8.127, 6.26, 16.692], [2.295, 9.206, 18.996], [2.292, 10.416, 23.052], [0.543, 1.032, 23.346], [2.294, 3.696, 24.448], [9.349, 5.073, 19.92], [5.797, 7.694, 22.856], [2.237, 2.216, 20.721], [0.321, 3.041, 16.208], [4.417, 8.892, 15.251], [4.078, 4.03, 15.759], [1.799, 5.007, 15.529], [6.832, 0.241, 17.396], [9.542, 2.054, 19.078], [8.118, 8.94, 20.32], [3.336, 5.32, 15.749], [4.3, 0.105, 17.393], [10.145, 1.423, 17.288], [6.209, 3.843, 15.891], [3.989, 6.027, 18.64], [5.327, 1.54, 19.004], [1.826, 8.063, 16.474], [8.897, 7.564, 12.476], [3.784, 6.347, 14.74], [10.127, 5.484, 16.638], [0.939, 8.279, 12.816], [5.569, 1.048, 17.591], [0.716, 4.46, 16.59], [4.876, 7.23, 18.768], [5.543, 2.094, 16.498], [6.001, 5.844, 16.106], [4.765, 4.752, 18.909], [2.688, 6.254, 19.478], [6.64, 3.638, 14.241], [5.564, 7.503, 15.128]]}, "structure_after_r2SCAN": {"cell_angstrom": [10.5, 10.5, 30.0], "elements": "O O O O O O Si O O O O Si O Si O O O O O O Si Si O O O Si O O Si Si O O Si O O O Si Si O O O Si O Si O Si O O O O O Si Si Si O O Si Si O Si O Si O Si O O O Si O O O Si O O O Hf O O O Hf Hf Hf O O O Hf Hf O O O O O O O O O O O Hf O O Hf O Hf O Hf O O Hf Hf O O Hf O O Hf Hf Hf O O O O O Hf Hf Hf O O O O O O Hf O O O Hf Hf O O Hf Hf O O Nb O O O O O O O P O Nb Nb P O O O O O O P P O O O O O O Nb", "tags": "1000110101101101010001000110101111010011010010111001100011011011001000101211222212112122121222211111122121122121211221122221211112122112111222121111111111111111111111111111", "positions_angstrom": [[0.393, 5.472, 12.43], [0.661, 9.747, 8.098], [6.392, 0.08, 5.833], [7.056, 6.276, 7.722], [9.164, 1.012, 11.654], [6.66, 4.432, 9.656], [3.548, 4.322, 8.344], [9.603, 8.988, 18.695], [1.014, 5.761, 5.475], [2.308, 8.558, 9.853], [3.082, 9.46, 12.133], [2.032, 4.522, 5.774], [3.669, 6.905, 11.528], [6.118, 9.649, 9.707], [0.21, 8.219, 5.98], [8.566, 1.981, 9.341], [8.786, 9.761, 6.822], [3.72, 5.398, 9.505], [6.623, 9.384, 8.247], [3.448, 2.837, 8.992], [7.683, 5.137, 8.653], [3.451, 8.402, 11.004], [4.848, 4.446, 7.375], [6.923, 8.059, 5.897], [3.56, 4.6, 5.122], [10.308, 6.101, 9.462], [5.142, 4.632, 11.682], [0.083, 6.417, 7.886], [1.668, 9.967, 9.338], [8.781, 2.547, 7.847], [6.47, 6.677, 13.612], [2.605, 4.409, 11.651], [1.781, 9.512, 13.169], [0.919, 0.358, 12.86], [0.452, 0.403, 5.719], [0.572, 2.785, 11.686], [10.4, 6.648, 6.276], [6.131, 1.59, 6.4], [0.606, 4.753, 9.921], [8.49, 5.416, 14.736], [1.228, 3.154, 5.325], [1.008, 4.326, 11.466], [7.602, 1.926, 6.959], [0.953, 1.858, 6.286], [0.091, 7.262, 10.553], [5.069, 4.354, 5.768], [8.721, 5.897, 9.609], [4.932, 8.853, 10.302], [6.916, 2.566, 11.356], [2.431, 1.623, 6.895], [10.278, 2.245, 7.34], [0.284, 1.188, 11.661], [7.939, 1.503, 10.763], [3.51, 1.493, 8.087], [5.62, 2.829, 5.448], [5.017, 1.381, 7.554], [10.454, 7.038, 12.194], [6.634, 4.167, 11.291], [8.871, 6.285, 5.79], [3.806, 5.33, 11.14], [0.888, 0.472, 10.315], [7.275, 6.494, 6.131], [7.733, 4.927, 12.146], [7.954, 6.015, 13.384], [2.263, 4.556, 7.386], [8.531, 4.134, 7.715], [6.966, 0.163, 10.512], [10.399, 9.663, 6.652], [6.222, 5.468, 5.376], [3.064, 0.186, 8.897], [2.346, 9.621, 14.616], [7.186, 9.444, 6.712], [5.89, 8.181, 19.605], [4.074, 8.849, 25.064], [0.322, 6.009, 19.187], [5.767, 6.607, 20.883], [9.31, 1.202, 23.062], [7.57, 6.409, 25.018], [7.576, 8.852, 25.066], [5.821, 2.45, 24.646], [5.408, 3.109, 21.126], [7.572, -0.208, 23.541], [0.242, 7.673, 21.183], [8.939, -0.015, 16.362], [4.071, 1.156, 25.013], [9.555, -1.239, 20.735], [4.076, 5.036, 23.54], [9.323, 9.172, 23.252], [8.115, -0.031, 21.347], [4.07, 3.6, 25.072], [0.706, 5.172, 21.469], [2.316, 1.196, 23.061], [0.576, 3.596, 25.076], [9.318, 6.45, 23.061], [5.825, 9.173, 23.249], [7.389, 5.312, 21.445], [7.238, 2.515, 20.911], [3.513, 4.852, 17.336], [0.831, 3.976, 19.795], [3.928, 7.539, 21.145], [0.604, -0.119, 21.442], [5.825, 7.701, 24.638], [5.819, 1.2, 23.058], [7.726, 7.87, 18.37], [7.571, 3.601, 25.076], [9.194, 5.922, 20.72], [7.882, 3.137, 16.956], [0.566, 1.154, 25.017], [9.32, 2.451, 24.651], [4.019, 9.138, 19.779], [5.824, 3.92, 23.256], [4.594, 4.946, 21.421], [7.573, 5.04, 23.546], [3.756, -0.295, 21.449], [0.812, 2.356, 20.91], [2.327, 7.698, 24.639], [0.577, 5.034, 23.544], [9.051, 1.883, 20.951], [6.781, 7.07, 16.581], [2.332, 6.445, 23.054], [7.565, 1.158, 25.019], [4.08, 6.407, 25.012], [9.324, 3.924, 23.264], [2.003, 6.802, 20.87], [4.073, -0.213, 23.539], [0.525, 7.533, 17.871], [7.874, 5.831, 18.748], [2.508, 0.245, 19.316], [9.291, 7.052, 17.041], [0.581, 6.404, 25.01], [1.514, 3.141, 18.053], [2.324, 3.918, 23.254], [9.324, 7.703, 24.644], [3.632, 2.316, 21.094], [1.095, -0.953, 17.128], [0.574, 8.845, 25.069], [2.854, 8.766, 16.3], [8.241, 5.176, 16.805], [2.292, 8.005, 19.218], [2.321, 9.17, 23.25], [0.572, -0.214, 23.543], [2.322, 2.45, 24.646], [9.394, 3.88, 20.082], [5.826, 6.449, 23.054], [2.297, 1.012, 20.93], [0.335, 1.917, 16.298], [4.397, 7.817, 15.345], [4.21, 2.906, 15.874], [1.91, 3.833, 15.675], [6.889, -0.931, 17.628], [9.56, 1.021, 19.186], [8.203, 7.697, 20.463], [3.439, 4.184, 15.912], [4.351, -1.04, 17.542], [10.168, 0.319, 17.478], [6.34, 2.701, 16.005], [4.052, 4.807, 18.84], [5.355, 0.336, 19.222], [1.89, 7.121, 16.514], [8.939, 7.158, 12.705], [3.861, 5.241, 14.92], [10.247, 4.378, 16.764], [0.909, 8.168, 12.831], [5.632, -0.109, 17.805], [0.792, 3.301, 16.719], [4.948, 6.0, 18.977], [5.668, 0.98, 16.748], [6.17, 4.728, 16.11], [4.808, 3.519, 19.088], [2.739, 5.022, 19.647], [6.79, 2.439, 14.364], [5.605, 6.465, 15.311]]}, "run_times": ["melt and quench of 2 cells with the learned potential PET-MAD, 64 runs (172 atoms): 2,159 to 6,848 s each on 4 vCPUs (AMD EPYC, Intel Xeon).", "r²SCAN relaxation, 127 runs (172 atoms): 137 to 785 s each on 16 vCPUs (AMD EPYC, Intel Xeon).", "HSE06 single point, 4 runs (172 atoms): 536 to 922 s each on 16 vCPUs (AMD EPYC, Intel Xeon)."]}